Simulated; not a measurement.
{"property": "formation energy and charge levels of a defect in a 2D semiconductor or insulator", "host": "monolayer MoSe₂ (2H)", "formula": "MoSe2", "defect": "Sc on a site of Mo beside a vacancy on a site of Se", "symbol": "Sc_Mo–v_Se", "series": ["Atoms on a site of Mo, beside a vacancy on a site of Se, in monolayer MoSe₂, with what is put in changing", "Monolayers with Sc on the site of a cation beside a vacancy on the site of an anion, with the host changing"], "method": "Plane-wave PAW DFT in our DFT code, on a free-standing monolayer that repeats only in its plane, with no symmetry and no vibrations. r²SCAN+rVV10 made 74 rough relaxations in a cell of 48 sites at one k-point, from different sites, remade bonds, random moves and net spins, and from the lowest neutral shapes among 120 relaxations in a learned potential. The search had no starts from the learned potential PET-MAD. In 3,051 other cases its starts gave a neutral form over 0.1 eV (4% of a typical gap) below the other first starts' in 1.0%, and such a form of another defect in 2.4%. That test covered only neutral states. r²SCAN+rVV10 relaxed the lowest few at each charge in the main cell of 108 sites at Γ, and HSE06, which has no dispersion here, relaxed the lowest few of those, and each charge's shape at the next. r²SCAN+rVV10 also tried HSE06's lowest. rev-vdW-DF2 relaxed only r²SCAN+rVV10's lowest, or failing that HSE06's. Each of these three functionals has its own lattice, which is held. Forces were brought under 0.025 eV/Å. The charges from −2 to +2 were tried. The screened hybrid is a single point on HSE06's structure. It is r²SCAN with a share of exact exchange that follows the sheet's calculated screening, from 6% at short range to 100% at long range. Spin–orbit coupling is only in the values that name it, which are single points with any moment along the normal. Each listed charge's lowest state in the main cell was tested by our DFT code's search for lower electronic states. A charged cell is corrected to a lone defect by our own form of the dielectric-slab correction (after Komsa and others, Phys. Rev. X 4, 031044), with r²SCAN+rVV10's static polarisabilities and the far atoms' potentials.", "lab_check_and_known_error": "This kind missed its lab check for levels, sites and ionisation energies, and passed it for the type of doping. The levels were measured by tunnelling in Mo and W dichalcogenides on substrates, while these sheets are free, and are themselves uncertain by 0.1 to 0.35 eV. With spin–orbit shifts added, HSE06's one-electron levels missed 21 measured depths by 0.30 eV on average (14% of the gap, against a mark of 10%), mostly by being shallower, and ordered 87% of clearly different pairs rightly. Its charge transition levels missed 12 by 0.29 eV (15%), the screened hybrid's by 0.27 (14%), and both ordered only 55% rightly. HSE06 had the measured type of doping in 24 of 26 cases, and the site, shape or spin in 10 of 14, some of them measured on thicker crystals, and two hosts' ionisation energies missed by 3% on average. Before doubtful measurements were set aside those were 25 of 29, 10 of 15 and, for three hosts, 6%. No formation energy was checked against a measurement. In r²SCAN+rVV10, and mostly in Mo and W dichalcogenides, a cell about twice as large moved formation energies and levels by 0.02 eV on average (under 1% of the mean energy or gap), though a shallow carrier's can move by 0.2. In that functional VASP repeated 49 formation energies to 0.02 eV on average (0.7% of their mean size), and 99 levels to under 0.01 eV (0.3% of the gap). In 59 cases from across this kind, a search with three times the starts found an HSE06 state that was over 0.1 eV lower (4% of a typical gap) at 10 of 195 charges, by up to 0.85 eV, though at none in a Mo or W dichalcogenide.", "definitions": "A defect counts as named while its guests stay near their sites and no other atom leaves its own by most of a bond. Other defects of the same atoms, such as swaps, weren't searched in full. Charge transition levels are thermodynamic, between the lowest shapes and spins found at each charge, and include the weakly screened energy of charging a sheet in vacuum. Of the band gaps, only the screened hybrid's and G₀W₀'s have that energy too, so a level just beyond another method's edge (a negative depth) can be inside a free sheet's gap. The screened hybrid's depths can be a few tenths of an eV too large, as its gap is mostly wider than G₀W₀'s and lacks spin–orbit coupling. A substrate or a dielectric would narrow the gap, and make donors and acceptors shallower. A carrier spreads over the cell if its mean weight on the outer half of the atoms is over 60% of that on all. A charge that is only such a carrier isn't counted, and a method that doesn't hold a charge has no value for its levels. A defect that is positive at mid-gap acts as a donor, and one that is negative as an acceptor, while a neutral one may still be a deep trap. There two charges are given where a level lies within 0.1 eV, and a neutral defect's spread carrier counts as given up. The screening length is 2π times the in-plane polarisability. One-electron levels are Kohn–Sham eigenvalues above that method's valence band, aligned by the far atoms with no charge correction. They're among the ten bands on either side of the last filled one, less those that spread over the cell. Without spin or spin–orbit coupling each holds two electrons. HSE06's solid reservoirs have r²SCAN+rVV10's cells, which are scaled to its own minimum unless they hold layers, chains or molecules. In a limit that is rich in one of the host's elements, the monolayer sets the other's, and no further compound is considered. A method in which the monolayer is unstable against its elements has no such limits. Heights count from the bent sheet, and nearest atoms are in Å from the defect's middle, with z along the normal. Moments are Hirshfeld's. A small v is a vacancy.", "notes": ["Sc_Mo–v_Se(+1) is counted, in r²SCAN+rVV10 and the runs that start from it, with a net spin of 0 μB.", "Sc_Mo–v_Se(+1) has another spin within 0.05 eV in HSE06, so its spin is undecided.", "Sc_Mo–v_Se(+1) has opposed moments in HSE06, which favours them, so it may be a broken-symmetry stand-in for the true spin state. Its largest moment is 0.9 μB there, and 0.6 in r²SCAN+rVV10.", "Sc_Mo–v_Se(0) has another spin within 0.05 eV in HSE06, so its spin is undecided.", "Sc_Mo–v_Se(0) has opposed moments in HSE06, which favours them, so it may be a broken-symmetry stand-in for the true spin state. Its largest moment is 1.1 μB there, and 0.2 in r²SCAN+rVV10.", "Sc_Mo–v_Se(-1) is counted, in r²SCAN+rVV10 and the runs that start from it, with a net spin of 2 μB (but nearer 0 with spin–orbit coupling, where it's free).", "Sc_Mo–v_Se(-1) has another spin within 0.05 eV in HSE06, so its spin is undecided.", "Sc_Mo–v_Se(-1) has opposed moments in HSE06, which favours them, so it may be a broken-symmetry stand-in for the true spin state. Its largest moment is 1.1 μB there, and 0.8 in r²SCAN+rVV10.", "Sc_Mo–v_Se(-1) ended with other moments in r²SCAN+rVV10 with spin–orbit coupling than it started with.", "Sc_Mo–v_Se(-2) has opposed moments in HSE06, which favours them, so it may be a broken-symmetry stand-in for the true spin state. Its largest moment is 1.1 μB there, and 0.2 in r²SCAN+rVV10.", "In HSE06 the level to the charge +2 lies well inside the valence band, and isn't listed.", "In HSE06 the charge +1 is stable over less than 0.15 eV, which is within the method's error."], "host_values": {"lattice_constants_Å": {"HSE06": [3.281], "r²SCAN+rVV10": [3.304], "rev-vdW-DF2": [3.304]}, "bonds_in_HSE06_Å": {"Mo–Se": [2.51]}, "band_gap_eV": {"HSE06": 1.98, "screened hybrid": 2.44, "r²SCAN+rVV10": 1.57, "rev-vdW-DF2": 1.49, "r²SCAN+rVV10 with spin–orbit coupling": 1.46, "G₀W₀ from r²SCAN, on HSE06's structure": 2.18}, "valence_band_from_the_vacuum_eV": {"HSE06": -5.72, "screened hybrid": -5.99, "r²SCAN+rVV10": -5.58, "rev-vdW-DF2": -5.53, "r²SCAN+rVV10 with spin–orbit coupling": -5.48}, "static_screening_length_in_r²SCAN+rVV10_Å": 49.5, "carriers_trapped_by_the_perfect_sheet": {"about": "In the same cells and methods, the sheet with no defect was searched for a pair of holes or of electrons that traps itself, from joined atoms and broken bonds, and in HSE06 for a single carrier, from a few distortions. A positive depth means that they are lower trapped than in the band, and a negative one that the state is metastable. No barrier to trapping was calculated, and none of this was checked against a measurement.", "states": [{"carriers": "an electron", "structure_in_HSE06": "No bond is made or broken. The largest moment is 0.53 μB, on Mo.", "transition": "(0/-1)", "below_the_conduction_band_eV": {"HSE06": -0.29, "screened hybrid": -0.07}}]}, "formation_energy_eV_per_formula_unit": {"HSE06": -2.31, "r²SCAN+rVV10": -2.05, "rev-vdW-DF2": -1.85}}, "formation_energy_when_neutral_eV": {"from hcp Sc, bcc Mo and solid Se (P3_121)": {"HSE06": 2.37, "r²SCAN+rVV10": 2.16, "rev-vdW-DF2": 2.19}, "on the two limits": "They are lower bounds, since a guest's own compounds with the host's elements may form first, which can raise them by several eV.", "Mo-rich, with Sc from hcp Sc": {"HSE06": 1.22, "r²SCAN+rVV10": 1.13, "rev-vdW-DF2": 1.27}, "Se-rich, with Sc from hcp Sc": {"HSE06": 0.06, "r²SCAN+rVV10": 0.11, "rev-vdW-DF2": 0.35}}, "energy_to_part_it_into_its_two_neutral_defects_eV": {"HSE06": 0.53, "r²SCAN+rVV10": 0.47, "rev-vdW-DF2": 0.52}, "charge_with_the_Fermi_level_at_mid_gap": {"HSE06": "-1", "screened hybrid": "-1", "r²SCAN+rVV10": "0 or -1", "rev-vdW-DF2": "0 or -1"}, "charges_stable_within_the_gap": {"HSE06": [1, 0, -1, -2], "screened hybrid": [1, 0, -1, -2]}, "charge_transition_levels": [{"transition": "(+1/0)", "caution": "Some of these results are doubtful; see the notes after them.", "from_the_vacuum_eV": {"HSE06": -5.63, "screened hybrid": -5.62, "r²SCAN+rVV10": -5.65, "rev-vdW-DF2": -5.63, "r²SCAN+rVV10 with spin–orbit coupling": -5.63}, "above_the_valence_band_eV": {"HSE06": 0.09, "screened hybrid": 0.36, "r²SCAN+rVV10": -0.07, "rev-vdW-DF2": -0.1, "r²SCAN+rVV10 with spin–orbit coupling": -0.15}, "below_the_conduction_band_eV": {"HSE06": 1.88, "screened hybrid": 2.07, "r²SCAN+rVV10": 1.64, "rev-vdW-DF2": 1.59, "r²SCAN+rVV10 with spin–orbit coupling": 1.61}, "notes_on_the_results": {"caution": ["At the charge +1, r²SCAN+rVV10 has another shape or spin than HSE06, and rev-vdW-DF2 starts from that."]}}, {"transition": "(0/-1)", "caution": "Some of these results are doubtful; see the notes after them.", "from_the_vacuum_eV": {"HSE06": -4.9, "screened hybrid": -4.91, "r²SCAN+rVV10": -4.85, "rev-vdW-DF2": -4.84, "r²SCAN+rVV10 with spin–orbit coupling": -4.85}, "above_the_valence_band_eV": {"HSE06": 0.82, "screened hybrid": 1.07, "r²SCAN+rVV10": 0.73, "rev-vdW-DF2": 0.69, "r²SCAN+rVV10 with spin–orbit coupling": 0.63}, "below_the_conduction_band_eV": {"HSE06": 1.15, "screened hybrid": 1.36, "r²SCAN+rVV10": 0.84, "rev-vdW-DF2": 0.8, "r²SCAN+rVV10 with spin–orbit coupling": 0.83}, "notes_on_the_results": {"caution": ["At the charge -1, r²SCAN+rVV10 has another shape or spin than HSE06, and rev-vdW-DF2 starts from that."]}}, {"transition": "(-1/-2)", "caution": "Some of these results are doubtful; see the notes after them.", "from_the_vacuum_eV": {"HSE06": -3.92, "screened hybrid": -3.95, "r²SCAN+rVV10": -4.01, "rev-vdW-DF2": -4.05, "r²SCAN+rVV10 with spin–orbit coupling": -4.0}, "above_the_valence_band_eV": {"HSE06": 1.81, "screened hybrid": 2.04, "r²SCAN+rVV10": 1.57, "rev-vdW-DF2": 1.48, "r²SCAN+rVV10 with spin–orbit coupling": 1.48}, "below_the_conduction_band_eV": {"HSE06": 0.17, "screened hybrid": 0.4, "r²SCAN+rVV10": 0.0, "rev-vdW-DF2": 0.01, "r²SCAN+rVV10 with spin–orbit coupling": -0.02}, "notes_on_the_results": {"caution": ["At the charge -1, r²SCAN+rVV10 has another shape or spin than HSE06, and rev-vdW-DF2 starts from that."]}}], "agreement_of_the_methods": "HSE06, r²SCAN+rVV10 and rev-vdW-DF2 agree on the sign of the formation energy from the elements, and span 0.21 eV, or 9% of the largest. HSE06, screened hybrid, r²SCAN+rVV10 and rev-vdW-DF2 agree on its charge at mid-gap, though a level lies close to there. From the vacuum, the 4 functionals' (+1/0) levels span 0.03 eV, or 2% of HSE06's gap. From the vacuum, the 4 functionals' (0/-1) levels span 0.07 eV, or 4% of HSE06's gap. From the vacuum, the 4 functionals' (-1/-2) levels span 0.13 eV, or 7% of HSE06's gap.", "states": [{"charge": 1, "method": "HSE06", "net_spin_μB": 2, "structure": "One Sc lies 0.07 Å along the normal from a site of Mo, with 5 Se at 2.59 (×2) and 2.61 (×3) Å and 6 Mo at 3.34 (×2), 3.36 (×2) and 3.46 (×2) Å. A site of Se is empty, and around it Mo–Mo is 3.31 Å, against 3.28 Å in the perfect sheet. The two sites are 2.51 Å apart.", "largest_moments_μB": ["Mo 0.90", "Mo 0.90", "Mo -0.40", "Mo -0.40", "Mo 0.29", "Mo 0.29", "Sc 0.13"], "Bader_charges_e": ["Sc +1.68"], "one_electron_levels_in_the_gap_eV": {"HSE06": ["0.78: up, empty, 61% on Mo, 29% on Se, 10% on Sc", "1.01: up, empty, 69% on Mo, 28% on Se", "1.64: up, empty, 55% on Mo, 36% on Se, 9% on Sc", "1.72: up, empty, 67% on Mo, 32% on Se", "0.80 (×2): down, empty, 66% on Mo, 27% on Se, 8% on Sc", "1.08: down, empty, 59% on Mo, 30% on Se, 11% on Sc", "1.80: down, empty, 75% on Mo, 24% on Se", "1.97: down, empty, 61% on Mo, 38% on Se"], "r²SCAN+rVV10 with spin–orbit coupling": ["0.24 (×2): empty", "0.44 (×2): empty", "0.97 (×2): empty", "1.34 (×2): empty"]}, "charge_correction_eV": 0.7, "nearest_atoms": ["Sc 0.00 -0.96 -0.13", "Se 1.71 -1.89 1.61", "Se -1.72 -1.89 1.61", "Se -1.77 -1.96 -1.74", "Se 1.77 -1.96 -1.74", "Se 0.00 1.09 -1.73", "Mo 1.66 2.07 -0.15", "Mo -1.65 2.07 -0.16", "Se 3.18 0.98 1.55", "Se -3.18 0.98 1.55", "Se -1.61 3.80 1.61", "Se 1.61 3.80 1.61", "Mo -1.72 -3.83 -0.03", "Mo 1.72 -3.83 -0.03", "Mo 3.36 -0.95 -0.06", "Mo -3.36 -0.95 -0.06"], "next_states_found": [{"higher_by_eV": {"HSE06": 0.0}, "net_spin_μB": 4, "structure": "One Sc lies on a site of Mo, with 5 Se at 2.60 (×4) and 2.62 Å and 6 Mo at 3.34 (×2), 3.36 (×2) and 3.46 (×2) Å. A site of Se is empty, and around it Mo–Mo is 3.30 Å, against 3.28 Å in the perfect sheet. The two sites are 2.52 Å apart."}, {"higher_by_eV": {"HSE06": 0.02}, "net_spin_μB": 0, "structure": "One Sc lies 0.20 Å along the normal and 0.28 Å sideways from a site of Mo, with 5 Se at 2.54 (×2) and 2.59 (×3) Å and 6 Mo at 3.10 (×2), 3.38 (×2) and 3.72 (×2) Å. A site of Se is empty, and around it Mo–Mo is 3.38 Å, against 3.28 Å in the perfect sheet. The two sites are 2.52 Å apart. Its moments are opposed (a broken-symmetry state), so this isn't a true gap between multiplets."}]}, {"charge": 0, "method": "HSE06", "net_spin_μB": 1, "structure": "One Sc lies 0.09 Å along the normal and 0.14 Å sideways from a site of Mo, with 5 Se at 2.55, 2.58 (×2) and 2.60 (×2) Å and 6 Mo at 3.21, 3.23, 3.31, 3.40, 3.53 and 3.56 Å. A site of Se is empty, and around it Mo–Mo is 3.31 Å, against 3.28 Å in the perfect sheet. The two sites are 2.51 Å apart.", "largest_moments_μB": ["Mo 1.14", "Mo -0.60", "Mo 0.26", "Mo -0.11", "Mo 0.10", "Sc 0.10", "Se 0.09"], "Bader_charges_e": ["Sc +1.67"], "one_electron_levels_in_the_gap_eV": {"HSE06": ["0.12: up, filled, 61% on Mo, 32% on Se, 7% on Sc", "0.87: up, empty, 58% on Mo, 33% on Se, 8% on Sc", "1.50: up, empty, 70% on Mo, 26% on Se", "1.81: up, empty, 61% on Mo, 35% on Se", "0.85: down, empty, 61% on Mo, 32% on Se, 7% on Sc", "1.07: down, empty, 58% on Mo, 33% on Se, 9% on Sc", "1.76: down, empty, 68% on Mo, 26% on Se, 6% on Sc"], "r²SCAN+rVV10 with spin–orbit coupling": ["0.02: filled", "0.09: filled", "0.41: empty", "0.51 (×2): empty", "1.03: empty", "1.10: empty", "1.40: empty", "1.46: empty"]}, "nearest_atoms": ["Sc -0.02 -1.01 -0.16", "Se 1.73 -1.81 1.59", "Se -1.70 -1.84 1.62", "Se -1.77 -1.92 -1.79", "Se 1.80 -1.92 -1.77", "Se 0.03 1.11 -1.69", "Mo 1.66 2.13 -0.18", "Mo -1.65 2.12 -0.18", "Se 3.19 1.03 1.52", "Se -3.16 1.01 1.54", "Mo -1.64 -3.78 -0.04", "Mo 1.67 -3.77 -0.03", "Se -1.58 3.84 1.60", "Se 1.62 3.86 1.60", "Mo -3.33 -0.92 -0.07", "Mo 3.38 -0.92 -0.08"], "next_states_found": [{"higher_by_eV": {"HSE06": 0.01}, "net_spin_μB": 3, "structure": "One Sc lies 0.08 Å along the normal and 0.09 Å sideways from a site of Mo, with 5 Se at 2.58 (×3), 2.60 and 2.63 Å and 6 Mo at 3.25 (×2), 3.35 (×2) and 3.50 (×2) Å. A site of Se is empty, and around it Mo–Mo is 3.29 Å, against 3.28 Å in the perfect sheet. The two sites are 2.51 Å apart."}, {"higher_by_eV": {"HSE06": 0.19}, "net_spin_μB": 5, "structure": "One Sc lies on a site of Mo, with 5 Se at 2.61 Å and 6 Mo at 3.38 (×4) and 3.45 (×2) Å. A site of Se is empty, and around it Mo–Mo is 3.48 Å, against 3.28 Å in the perfect sheet. The two sites are 2.52 Å apart."}]}, {"charge": -1, "method": "HSE06", "net_spin_μB": 0, "structure": "One Sc lies on a site of Mo, with 5 Se at 2.60 (×4) and 2.63 Å and 6 Mo at 3.34 (×4) and 3.40 (×2) Å. A site of Se is empty, and around it Mo–Mo is 3.28 Å, against 3.28 Å in the perfect sheet. The two sites are 2.51 Å apart.", "largest_moments_μB": ["Mo 1.12", "Mo -1.12", "Mo -0.27", "Mo 0.26", "Mo 0.16", "Mo -0.16"], "Bader_charges_e": ["Sc +1.67"], "one_electron_levels_in_the_gap_eV": {"HSE06": ["0.18: up, filled, 62% on Mo, 32% on Se, 6% on Sc", "0.24: up, filled, 61% on Mo, 31% on Se, 8% on Sc", "1.15: up, empty, 60% on Mo, 32% on Se, 9% on Sc", "1.85: up, empty, 70% on Mo, 25% on Se, 5% on Sc", "0.18: down, filled, 62% on Mo, 32% on Se, 6% on Sc", "0.24: down, filled, 61% on Mo, 31% on Se, 8% on Sc", "1.15: down, empty, 60% on Mo, 32% on Se, 9% on Sc", "1.85: down, empty, 70% on Mo, 25% on Se, 5% on Sc"], "r²SCAN+rVV10 with spin–orbit coupling": ["0.13 (×2): filled", "0.22 (×2): filled", "0.62: empty", "0.65: empty", "1.36 (×2): empty"]}, "charge_correction_eV": 0.72, "nearest_atoms": ["Sc 0.00 -0.94 -0.09", "Se -1.71 -1.90 1.63", "Se 1.71 -1.90 1.63", "Se 1.73 -1.97 -1.73", "Se -1.74 -1.97 -1.72", "Se 0.00 1.05 -1.80", "Mo -1.64 2.03 -0.21", "Mo 1.64 2.03 -0.21", "Se 3.15 0.95 1.53", "Se -3.15 0.95 1.53", "Se -1.59 3.76 1.57", "Se 1.59 3.76 1.57", "Mo 1.65 -3.84 -0.01", "Mo -1.66 -3.84 -0.01", "Mo 3.34 -0.99 -0.06", "Mo -3.34 -0.99 -0.05"], "next_states_found": [{"higher_by_eV": {"HSE06": 0.04}, "net_spin_μB": 2, "structure": "One Sc lies 0.05 Å along the normal and 0.07 Å sideways from a site of Mo, with 5 Se at 2.58 (×2), 2.59 (×2) and 2.64 Å and 6 Mo at 3.26, 3.28, 3.32, 3.36, 3.45 and 3.47 Å. A site of Se is empty, and around it Mo–Mo is 3.26 Å, against 3.28 Å in the perfect sheet. The two sites are 2.51 Å apart."}, {"higher_by_eV": {"HSE06": 0.07}, "net_spin_μB": 0, "structure": "One Sc lies 0.10 Å along the normal and 0.16 Å sideways from a site of Mo, with 5 Se at 2.58 (×4) and 2.61 Å and 6 Mo at 3.21 (×2), 3.35 (×2) and 3.55 (×2) Å. A site of Se is empty, and around it Mo–Mo is 3.31 Å, against 3.28 Å in the perfect sheet. The two sites are 2.52 Å apart. Its moments are opposed (a broken-symmetry state), so this isn't a true gap between multiplets."}]}, {"charge": -2, "method": "HSE06", "net_spin_μB": 1, "structure": "One Sc lies 0.07 Å sideways from a site of Mo, with 5 Se at 2.58 (×2) and 2.63 (×3) Å and 6 Mo at 3.26, 3.30, 3.33 and 3.39 (×3) Å. A site of Se is empty, and around it Mo–Mo is 3.25 Å, against 3.28 Å in the perfect sheet. The two sites are 2.51 Å apart.", "largest_moments_μB": ["Mo 1.08", "Mo -0.79", "Mo 0.27", "Mo 0.22", "Mo 0.12", "Mo -0.07", "Sc 0.06"], "Bader_charges_e": ["Sc +1.66"], "one_electron_levels_in_the_gap_eV": {"HSE06": ["0.05: up, filled, 70% on Mo, 29% on Se", "0.27: up, filled, 64% on Mo, 31% on Se, 5% on Sc", "0.35: up, filled, 57% on Mo, 35% on Se, 8% on Sc", "0.57: up, filled, 56% on Mo, 34% on Se, 10% on Sc", "1.91: up, empty, 71% on Mo, 26% on Se", "0.17: down, filled, 69% on Mo, 29% on Se", "0.38: down, filled, 62% on Mo, 31% on Se, 7% on Sc", "0.48: down, filled, 57% on Mo, 33% on Se, 11% on Sc", "1.30: down, empty, 60% on Mo, 33% on Se, 8% on Sc"], "r²SCAN+rVV10 with spin–orbit coupling": ["0.09: filled", "0.17: filled", "0.22: filled", "0.37 (×2): filled", "0.46 (×2): filled", "0.82: empty", "1.34: empty"]}, "charge_correction_eV": 2.92, "nearest_atoms": ["Sc 0.03 -0.93 -0.09", "Se -1.72 -1.91 1.62", "Se 1.66 -1.91 1.65", "Se 1.69 -1.97 -1.76", "Se -0.02 1.03 -1.83", "Se -1.75 -1.97 -1.72", "Mo 1.61 1.96 -0.18", "Mo -1.64 2.01 -0.22", "Se -3.16 0.94 1.52", "Se 3.13 0.95 1.55", "Se -1.61 3.74 1.56", "Se 1.56 3.74 1.56", "Mo 3.29 -0.95 -0.06", "Mo 1.63 -3.84 -0.02", "Mo -1.69 -3.85 -0.02", "Mo -3.36 -1.01 -0.06"], "next_states_found": [{"higher_by_eV": {"HSE06": 0.16}, "net_spin_μB": 3, "structure": "One Sc lies 0.07 Å sideways from a site of Mo, with 5 Se at 2.56 (×2), 2.60 and 2.62 (×2) Å and 6 Mo at 3.27 (×2), 3.34, 3.39, 3.41 and 3.50 Å. A site of Se is empty, and around it Mo–Mo is 3.48 Å, against 3.28 Å in the perfect sheet. The two sites are 2.51 Å apart."}]}], "run_times": ["r²SCAN+rVV10 single point in our DFT code (48 atoms): 16 s on 4 vCPUs (AMD EPYC).", "r²SCAN+rVV10 rough relaxations of the search, up to eight in turn, in our DFT code, 22 runs (47 atoms): 67 to 1,873 s each on 4 vCPUs (AMD EPYC 9755).", "relaxations with a learned potential, and not DFT (47 atoms): 6 s on one shared H100.", "r²SCAN+rVV10 single point in our DFT code, 7 runs (107 to 108 atoms): 37 to 229 s each on 16 vCPUs (AMD EPYC, AMD EPYC 9755, Intel Xeon 6975P-C).", "r²SCAN+rVV10 relaxation in our DFT code, 15 runs (107 atoms): 171 to 1,086 s each on 16 vCPUs (AMD EPYC 9755, Intel Xeon 6975P-C, Intel Xeon Platinum 8375C).", "HSE06 single point in our DFT code (108 atoms): 18 s on one H200.", "HSE06 relaxation in our DFT code, 18 runs (107 atoms): 20 to 52 s each on one H100.", "HSE06 search for a lower electronic state in our DFT code, 6 runs (107 atoms): 48 to 76 s each on one H100.", "r²SCAN+rVV10 search for a lower electronic state in our DFT code, 5 runs (107 atoms): 528 to 848 s each on 16 vCPUs (AMD EPYC 9755).", "screened hybrid single point in our DFT code (108 atoms): 23 s on one H200.", "screened hybrid single point with a search for a lower electronic state in our DFT code, 5 runs (107 atoms): 116 to 159 s each on one H100.", "rev-vdW-DF2 single point in our DFT code (108 atoms): 30 s on 16 vCPUs (AMD EPYC).", "rev-vdW-DF2 relaxation with a search for a lower electronic state in our DFT code, 5 runs (107 atoms): 261 to 596 s each on 16 vCPUs (AMD EPYC 9755, Intel Xeon 6975P-C).", "r²SCAN+rVV10 spin–orbit single point in our DFT code (108 atoms): 14 s on one H200.", "r²SCAN+rVV10 spin–orbit single point with a search for a lower electronic state in our DFT code, 5 runs (107 atoms): 48 to 101 s each on one H100."]}